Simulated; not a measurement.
{"series": "Guests making the same hops into vacancies of amorphous Ta₃₉Al₁₄N₄₇: hop 1, between sites of Ta", "what_changes": "the guest", "about": "These values are gathered from the members' own records, and the series may have further members that aren't given here. A pair of members is compared in the methods that have both. The methods disagree on it if two put it in opposite orders, each by more than any stated margin, and it's otherwise too close to tell if one is within that margin. Signs are counted likewise. A percentage is null where the mean size is within the margin. Agreement between methods doesn't show that they're right.", "quantities": [{"quantity": "the energy of putting the guest on that site, against both elements, in eV", "methods_and_checks": ["Plane-wave PAW DFT, on paths that a learned potential proposed, in cells of 100 to 120 atoms that learned potentials quenched. The other methods are single points on them, and PBEsol's and RPBE's are scaled to their own volumes. This sort of host hasn't been checked. In metallic glasses, changes between guests in the main method's mean activation over the host's own atom missed those in measured activation energies of diffusion by 105% of their size. Sites differ, and one guest's barriers in one host scatter by a median 60% of their mean."], "members": [{"member": "Li", "r²SCAN": 0.73, "PBEsol": 1.02, "RPBE": 0.59}, {"member": "Be", "r²SCAN": 1.62, "PBEsol": 1.74, "RPBE": 1.44}, {"member": "B", "r²SCAN": 2.45, "PBEsol": 2.61, "RPBE": 2.17}, {"member": "Na", "PBEsol": 2.28, "RPBE": 1.94}, {"member": "Mg", "r²SCAN": 0.83, "PBEsol": 1.08, "RPBE": 0.78}, {"member": "Al", "r²SCAN": 0.93, "PBEsol": 1.09, "RPBE": 0.86}, {"member": "Si", "r²SCAN": 2.1, "PBEsol": 1.87, "RPBE": 1.86}, {"member": "K", "r²SCAN": 4.03, "PBEsol": 4.14, "RPBE": 4.19}, {"member": "Ti", "r²SCAN": -0.8, "PBEsol": -0.7, "RPBE": -0.74}, {"member": "V", "r²SCAN": 0.2, "PBEsol": 0.27, "RPBE": 0.16}, {"member": "Cr"}, {"member": "Mn"}, {"member": "Fe"}, {"member": "Co"}, {"member": "Ni"}, {"member": "Cu", "r²SCAN": 1.94, "PBEsol": 2.09, "RPBE": 1.75}, {"member": "Zn", "r²SCAN": 1.86, "PBEsol": 2.08, "RPBE": 1.74}, {"member": "Ga", "r²SCAN": 1.99, "PBEsol": 2.0, "RPBE": 1.83}, {"member": "Ge", "r²SCAN": 2.35, "PBEsol": 2.21, "RPBE": 2.18}, {"member": "Y", "r²SCAN": 0.09, "PBEsol": 0.08, "RPBE": 0.07}, {"member": "Zr", "r²SCAN": -0.71, "PBEsol": -0.67, "RPBE": -0.67}, {"member": "Nb", "r²SCAN": -0.02, "PBEsol": -0.01, "RPBE": 0.0}, {"member": "Ru", "r²SCAN": 1.01, "PBEsol": 1.07, "RPBE": 0.92}, {"member": "Rh", "r²SCAN": 0.83, "PBEsol": 0.89, "RPBE": 0.73}, {"member": "Pd", "r²SCAN": 1.2, "PBEsol": 1.36, "RPBE": 1.11}, {"member": "Ag", "r²SCAN": 2.32, "PBEsol": 2.45, "RPBE": 2.22}, {"member": "In", "r²SCAN": 2.46, "PBEsol": 2.54, "RPBE": 2.49}, {"member": "Sn", "r²SCAN": 2.59, "PBEsol": 2.53, "RPBE": 2.52}, {"member": "Sb", "r²SCAN": 2.57, "PBEsol": 2.43, "RPBE": 2.49}, {"member": "La", "r²SCAN": 1.92, "PBEsol": 1.75, "RPBE": 1.73}, {"member": "Hf", "r²SCAN": -0.71, "PBEsol": -0.65, "RPBE": -0.64}, {"member": "W", "r²SCAN": 1.3, "PBEsol": 1.2, "RPBE": 1.14}, {"member": "Re", "r²SCAN": 1.32, "PBEsol": 1.31, "RPBE": 1.24}, {"member": "Ir", "r²SCAN": 1.16, "PBEsol": 1.2, "RPBE": 1.06}, {"member": "Pt", "r²SCAN": 1.07, "PBEsol": 1.31, "RPBE": 1.04}, {"member": "Au", "r²SCAN": 2.04, "PBEsol": 2.17, "RPBE": 1.95}, {"member": "Bi", "r²SCAN": 3.33, "PBEsol": 3.12, "RPBE": 3.23}]}, {"quantity": "the guest's binding to the vacancy, positive where they attract, in eV", "methods_and_checks": ["Plane-wave PAW DFT, on paths that a learned potential proposed, in cells of 100 to 120 atoms that learned potentials quenched. The other methods are single points on them, and PBEsol's and RPBE's are scaled to their own volumes. This sort of host hasn't been checked. In metallic glasses, changes between guests in the main method's mean activation over the host's own atom missed those in measured activation energies of diffusion by 105% of their size. Sites differ, and one guest's barriers in one host scatter by a median 60% of their mean."], "members": [{"member": "Li", "r²SCAN": -0.14, "PBEsol": -0.13, "RPBE": -0.12}, {"member": "Be", "r²SCAN": 0.02, "PBEsol": 0.1, "RPBE": 0.06}, {"member": "B", "r²SCAN": -0.44, "PBEsol": -0.52, "RPBE": -0.31}, {"member": "Na", "note": "The pair falls from its start with hardly any barrier, so that is no resting place."}, {"member": "Mg", "r²SCAN": 0.08, "PBEsol": 0.1, "RPBE": 0.09}, {"member": "Al", "r²SCAN": 0.09, "PBEsol": 0.12, "RPBE": 0.12}, {"member": "Si", "r²SCAN": 0.28, "PBEsol": 0.22, "RPBE": 0.2}, {"member": "K", "note": "The guest's places with and without the vacancy are 1.1 Å apart, so the difference between two sites might count as binding."}, {"member": "Ti", "r²SCAN": -0.12, "PBEsol": -0.14, "RPBE": -0.1}, {"member": "V", "r²SCAN": -0.19, "RPBE": -0.15}, {"member": "Cr"}, {"member": "Mn"}, {"member": "Fe"}, {"member": "Co"}, {"member": "Ni"}, {"member": "Cu", "r²SCAN": -0.2, "PBEsol": -0.14, "RPBE": -0.19}, {"member": "Zn", "r²SCAN": -0.09, "PBEsol": -0.07, "RPBE": -0.05}, {"member": "Ga", "RPBE": -0.13}, {"member": "Ge", "r²SCAN": -0.31, "PBEsol": -0.35, "RPBE": -0.23}, {"member": "Y", "r²SCAN": 0.63, "PBEsol": 0.24, "RPBE": 0.63}, {"member": "Zr", "r²SCAN": 0.15, "PBEsol": 0.14, "RPBE": 0.11}, {"member": "Nb", "r²SCAN": 0.0, "PBEsol": 0.01, "RPBE": -0.01}, {"member": "Ru", "r²SCAN": -0.63, "PBEsol": -0.59, "RPBE": -0.53}, {"member": "Rh", "r²SCAN": -0.42, "PBEsol": -0.44, "RPBE": -0.39}, {"member": "Pd", "r²SCAN": -0.35, "PBEsol": -0.36, "RPBE": -0.28}, {"member": "Ag", "note": "Beside the vacancy the guest led to an arrangement that is lower for the host's own atom too, and that gain would count as binding."}, {"member": "In", "r²SCAN": 0.04, "PBEsol": 0.01, "RPBE": 0.04}, {"member": "Sn", "r²SCAN": -0.13, "PBEsol": -0.19, "RPBE": -0.07}, {"member": "Sb", "note": "Beside the vacancy the guest led to an arrangement that is lower for the host's own atom too, and that gain would count as binding."}, {"member": "La", "note": "The guest's places with and without the vacancy are 1.0 Å apart, so the difference between two sites might count as binding."}, {"member": "Hf", "r²SCAN": 0.09, "PBEsol": 0.08, "RPBE": 0.07}, {"member": "W", "r²SCAN": -0.15, "PBEsol": -0.08, "RPBE": -0.13}, {"member": "Re", "r²SCAN": -0.56, "PBEsol": -0.47, "RPBE": -0.46}, {"member": "Ir", "r²SCAN": -0.43, "RPBE": -0.39}, {"member": "Pt", "r²SCAN": -0.48, "PBEsol": -0.27, "RPBE": -0.38}, {"member": "Au", "note": "Its record lists a doubt.", "r²SCAN": -0.21, "PBEsol": -0.2, "RPBE": -0.15}, {"member": "Bi", "note": "Its record lists a doubt.", "r²SCAN": 0.0, "PBEsol": -0.11, "RPBE": 0.03}]}, {"quantity": "the hop's barrier, in eV", "methods_and_checks": ["Plane-wave PAW DFT, on paths that a learned potential proposed, in cells of 100 to 120 atoms that learned potentials quenched. The other methods are single points on them, and PBEsol's and RPBE's are scaled to their own volumes. This sort of host hasn't been checked. In metallic glasses, changes between guests in the main method's mean activation over the host's own atom missed those in measured activation energies of diffusion by 105% of their size. Sites differ, and one guest's barriers in one host scatter by a median 60% of their mean."], "members": [{"member": "Li", "r²SCAN": 0.13, "PBEsol": 0.3, "RPBE": 0.16}, {"member": "Be", "r²SCAN": 0.33, "PBEsol": 0.5, "RPBE": 0.4}, {"member": "B", "r²SCAN": 1.4, "PBEsol": 1.55, "RPBE": 1.45}, {"member": "Na", "note": "The guest hardly rests at its start, as its path rises by under 0.05 eV, on the band or in the single points."}, {"member": "Mg", "r²SCAN": 0.25, "PBEsol": 0.3, "RPBE": 0.33}, {"member": "Al", "r²SCAN": 0.56, "PBEsol": 0.68, "RPBE": 0.61}, {"member": "Si", "r²SCAN": 1.17, "PBEsol": 1.24, "RPBE": 1.17}, {"member": "K", "note": "Its record lists a doubt.", "r²SCAN": 0.24, "PBEsol": 0.24, "RPBE": 0.28}, {"member": "Ti", "r²SCAN": 1.23, "PBEsol": 1.24, "RPBE": 1.25}, {"member": "V", "r²SCAN": 1.17, "PBEsol": 1.6, "RPBE": 1.45}, {"member": "Cr"}, {"member": "Mn"}, {"member": "Fe"}, {"member": "Co"}, {"member": "Ni"}, {"member": "Cu", "r²SCAN": 0.63, "PBEsol": 0.94, "RPBE": 0.65}, {"member": "Zn", "r²SCAN": 0.32, "PBEsol": 0.58, "RPBE": 0.39}, {"member": "Ga", "r²SCAN": 0.32, "PBEsol": 0.43, "RPBE": 0.4}, {"member": "Ge", "r²SCAN": 0.83, "PBEsol": 0.84, "RPBE": 0.78}, {"member": "Y", "r²SCAN": 0.18, "PBEsol": 0.3, "RPBE": 0.25}, {"member": "Zr", "r²SCAN": 1.28, "PBEsol": 1.31, "RPBE": 1.28}, {"member": "Nb", "r²SCAN": 1.84, "PBEsol": 1.9, "RPBE": 1.82}, {"member": "Ru", "PBEsol": 2.05, "RPBE": 1.97}, {"member": "Rh", "PBEsol": 1.98, "RPBE": 1.66}, {"member": "Pd", "r²SCAN": 0.96, "PBEsol": 1.13, "RPBE": 0.96}, {"member": "Ag", "PBEsol": 0.68}, {"member": "In", "r²SCAN": 0.42, "PBEsol": 0.67, "RPBE": 0.46}, {"member": "Sn", "PBEsol": 0.84, "RPBE": 0.82}, {"member": "Sb", "note": "Its record lists a doubt.", "r²SCAN": 1.95, "PBEsol": 1.87, "RPBE": 1.87}, {"member": "La", "note": "Its record lists a doubt.", "r²SCAN": 0.27, "PBEsol": 0.31, "RPBE": 0.33}, {"member": "Hf", "PBEsol": 1.34, "RPBE": 1.31}, {"member": "Ta", "r²SCAN": 1.95, "PBEsol": 1.96, "RPBE": 1.94}, {"member": "W", "r²SCAN": 2.22, "PBEsol": 2.27, "RPBE": 2.28}, {"member": "Re", "r²SCAN": 2.31, "PBEsol": 2.38, "RPBE": 2.39}, {"member": "Ir", "PBEsol": 2.34, "RPBE": 2.06}, {"member": "Pt", "r²SCAN": 1.04, "PBEsol": 1.47, "RPBE": 1.05}, {"member": "Au", "note": "Its record lists a doubt.", "r²SCAN": 0.53, "PBEsol": 0.73, "RPBE": 0.58}, {"member": "Bi", "note": "Its record lists a doubt.", "r²SCAN": 1.55, "PBEsol": 1.49, "RPBE": 1.4}]}, {"quantity": "the energy of forming the vacancy beside the guest and making the hop, over that for the host's own atom, in eV", "methods_and_checks": ["Plane-wave PAW DFT, on paths that a learned potential proposed, in cells of 100 to 120 atoms that learned potentials quenched. The other methods are single points on them, and PBEsol's and RPBE's are scaled to their own volumes. This sort of host hasn't been checked. In metallic glasses, changes between guests in the main method's mean activation over the host's own atom missed those in measured activation energies of diffusion by 105% of their size. Sites differ, and one guest's barriers in one host scatter by a median 60% of their mean."], "members": [{"member": "Li", "r²SCAN": -1.68, "PBEsol": -1.54, "RPBE": -1.67}, {"member": "Be", "r²SCAN": -1.65, "PBEsol": -1.57, "RPBE": -1.59}, {"member": "B", "r²SCAN": -0.11, "PBEsol": 0.11, "RPBE": -0.18}, {"member": "Na", "note": "The guest hardly rests at its start, as its path rises by under 0.05 eV, on the band or in the single points."}, {"member": "Mg", "r²SCAN": -1.78, "PBEsol": -1.77, "RPBE": -1.7}, {"member": "Al", "r²SCAN": -1.48, "PBEsol": -1.41, "RPBE": -1.45}, {"member": "Si", "r²SCAN": -1.07, "PBEsol": -0.95, "RPBE": -0.96}, {"member": "K", "note": "The guest's places with and without the vacancy are 1.1 Å apart, so the difference between two sites might count as binding."}, {"member": "Ti", "PBEsol": -0.58, "RPBE": -0.59}, {"member": "V", "r²SCAN": -0.59, "PBEsol": -0.19, "RPBE": -0.34}, {"member": "Cr"}, {"member": "Mn"}, {"member": "Fe"}, {"member": "Co"}, {"member": "Ni"}, {"member": "Cu", "r²SCAN": -1.13, "PBEsol": -0.89, "RPBE": -1.1}, {"member": "Zn", "r²SCAN": -1.54, "PBEsol": -1.31, "RPBE": -1.5}, {"member": "Ga", "r²SCAN": -1.46, "PBEsol": -1.37, "RPBE": -1.41}, {"member": "Ge", "r²SCAN": -0.82, "RPBE": -0.93}, {"member": "Y", "r²SCAN": -2.4, "PBEsol": -1.91, "RPBE": -2.32}, {"member": "Zr", "r²SCAN": -0.82, "PBEsol": -0.79}, {"member": "Nb", "r²SCAN": -0.12, "PBEsol": -0.08, "RPBE": -0.1}, {"member": "Ru", "PBEsol": 0.67, "RPBE": 0.55}, {"member": "Rh", "PBEsol": 0.46, "RPBE": 0.11}, {"member": "Pd", "r²SCAN": -0.64, "PBEsol": -0.48, "RPBE": -0.69}, {"member": "Ag", "note": "Beside the vacancy the guest led to an arrangement that is lower for the host's own atom too, and that gain would count as binding."}, {"member": "In", "r²SCAN": -1.58, "PBEsol": -1.31, "RPBE": -1.52}, {"member": "Sn", "r²SCAN": -1.05, "PBEsol": -0.94, "RPBE": -1.06}, {"member": "Sb", "note": "Beside the vacancy the guest led to an arrangement that is lower for the host's own atom too, and that gain would count as binding."}, {"member": "La", "note": "The guest's places with and without the vacancy are 1.0 Å apart, so the difference between two sites might count as binding."}, {"member": "Hf", "r²SCAN": -0.72, "PBEsol": -0.71, "RPBE": -0.7}, {"member": "W", "r²SCAN": 0.41, "PBEsol": 0.39, "RPBE": 0.47}, {"member": "Re", "r²SCAN": 0.91, "PBEsol": 0.88, "RPBE": 0.91}, {"member": "Ir", "PBEsol": 0.86, "RPBE": 0.51}, {"member": "Pt", "r²SCAN": -0.43, "PBEsol": -0.22, "RPBE": -0.51}, {"member": "Au", "note": "Its record lists a doubt.", "r²SCAN": -1.22, "PBEsol": -1.03, "RPBE": -1.21}, {"member": "Bi", "note": "Its record lists a doubt.", "r²SCAN": -0.4, "PBEsol": -0.37, "RPBE": -0.58}]}]}